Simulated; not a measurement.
{"step": "CH4* → CH3* + H*", "covered_by": "Cl*, 6 in the cell, or 3.9 a nm²", "face": "NbSi₂(10-12)", "about": "Part of a network of reactions for the thermal atomic layer deposition of NbSi2 on itself. The slab was cut from the crystal at rev-vdW-DF2's lattice (a = 4.810, c = 6.607 Å), and is 7.6 Å thick, with its lowest 52% of atoms held and Si outermost. In rev-vdW-DF2 it had the lowest surface energy, by only 1 to 3%, of 24 endings of 6 low-index faces that aren't polar, each in its smallest cell, at chemical potentials midway between those of the film's equilibria with its two neighbouring solids. In rev-vdW-DF2's tests of this slab with Cl, CO and an adatom, a finer k-mesh than the energies' moved an energy of adsorption by up to 0.006 eV (0.5%), a wider cell (where the site was the same) by 0.01 eV (1.0%), and more held layers by 0.03 eV (2.5%), where the percentages are of those energies' mean size.", "method": "Plane-wave PAW DFT in our DFT code. rev-vdW-DF2 made the structures and vibrations, from starts that learned potentials proposed, and r²SCAN+rVV10, optB88-vdW and RPBE are single points on those structures. optB88-vdW is close kin to rev-vdW-DF2, so their agreement shows little. RPBE has no dispersion, so it binds large fragments too weakly, to the slab and to each other. A star marks what is adsorbed. Energies are electronic, with no zero-point energy unless they say so. PET-MAD ran with D3 dispersion. The slab is Nb27Si60, with its lowest 45 atoms held, in a cell of 1.53 nm² by 25 Å, with a dipole correction. Its k-mesh is 2×2 shifted for structures and 3×3 shifted for energies, which are extrapolated from a Gaussian smearing of 0.2 eV. Each energy had a search for lower electronic states. rev-vdW-DF2's also tested for a magnet, and the other methods have spin only where it found one. In a bond or a structure the slab's atoms are marked (s) and the layer's (l), and z is from the slab's highest atom under the layer alone. Atoms count as bonded within 1.22 times the sum of their covalent radii plus 0.1 Å, and hollows of different stacking aren't told apart. Wavenumbers are with the slab held still, so by the reduced mass the stretch of a bond to one of its atoms is too low, by up to about half where that atom is much the lighter. The layer is held still too, so the stretch of a heavy atom's bond to one of its light atoms can be several times too low. The layer's copies are spectators, and whatever the equation names is added to them. Every structure has that same count, which stay whole on the slab but are arranged anew, and its energy is taken against the layer alone, as its own search arranged it, which needn't be the lowest way. What is added can squeeze the spectators into the rest of a small cell, which can cost more than on a wide face at this coverage. Only a metal atom that is added, bare or in a complex, may bond to spectators, and not if one of its ligands is their like. Any other bond to one counts as another species, and so as another step. Whether such a layer would form, or last at a process's temperature, isn't tested here. Each reactant and product is at its lowest found, in a cell of its own with the whole layer.", "the_layer_alone_in_rev-vdW-DF2": {"copies_by_their_bonds": {"Cl to 1 Nb and 1 Si": 6}}, "search": "The learned potential PET-MAD began 18 scans and 40 guesses with the bonds half made, tried tops in 112 further arrangements of the spectators, and refined the lowest. DFT tried 3 of its lowest paths, and a lower one may exist. Moves between sites, of the spectators too, are taken to be faster than the step.", "known_errors": ["Against 15 barriers of small molecules on Ru, Rh, Ir and NiAl, derived from measurements (three are those of functionals that match molecular beams, one of them RPBE), the mean absolute error was 0.41 eV (46% of the mean size) in rev-vdW-DF2, 0.50 (55%) in r²SCAN+rVV10, 0.35 (39%) in optB88-vdW and 0.16 (18%) in RPBE. On average rev-vdW-DF2 put the 7 from the gas 0.56 eV (77%) too low, the 5 splittings on the surface 0.29 eV (31%) too low and the 3 recombinations 0.28 eV (22%) too high. In rev-vdW-DF2, 29 differences between them of over 0.2 eV (0.87 on average) were 58% off, and 86% had the right sign. So rev-vdW-DF2 missed our pass mark (0.2 eV and 25%, with differences under 50% off and 85% right in sign). RPBE met it. Trends between faces are barely tested. No measured case had a halogen, a precursor or a large ligand, or was on Mo or a silicide.", "That check is of clean faces. Among spectators only two values were checked, water's binding among O on Ru and CO's barrier to burning among O on Rh (with 0.44 of a layer, against the measured 0.5), and the mean absolute error was 0.18 eV (20% of the mean size) in rev-vdW-DF2, 0.33 (37%) in r²SCAN+rVV10, 0.18 (21%) in optB88-vdW and 0.27 (30%) in RPBE. These are too few for a pass.", "A lower arrangement may exist. A fragment that is no step's reactant has seldom had such a start.", "Of 161 random states and tops on covered faces, a search twice as long from another seed found one lower by over 0.1 eV for 29 (18%), by 1.12 eV at most, and only a higher one for 25. It found one for 1 of the 2 that had none.", "In 14 random cases with no spin in the narrower cells, VASP's r²SCAN+rVV10 gave the saddles' heights over their two ends within 0.008 eV of this program's on average (1.0% of their mean size), and 0.04 eV at worst."], "outcome": "The top is a saddle that was converged on DFT's forces, with a negative curvature along its mode. DFT relaxations from its two sides gave the structures before and after it. Those could stop at 0.05 eV/Å, so either may be a shelf and no true minimum.", "top_above_the_reactants_eV": {"covered": {"rev-vdW-DF2": 1.44, "r²SCAN+rVV10": 1.51, "optB88-vdW": 1.46, "RPBE": 1.6, "range": "0.16 eV, 11% of their mean size (0.07 eV without RPBE)"}, "clean": {"rev-vdW-DF2": 1.11, "r²SCAN+rVV10": 0.99, "optB88-vdW": 1.18, "RPBE": 1.38}}, "top_above_the_free_molecule_eV": {"covered": {"rev-vdW-DF2": 1.28, "r²SCAN+rVV10": 1.35, "optB88-vdW": 1.25, "RPBE": 1.68, "range": "0.43 eV, 31% of their mean size (0.10 eV without RPBE)", "signs": "agree"}, "clean": {"rev-vdW-DF2": 0.97, "r²SCAN+rVV10": 0.85, "optB88-vdW": 1.0, "RPBE": 1.44}}, "top_above_the_products_eV": {"covered": {"rev-vdW-DF2": 1.56, "r²SCAN+rVV10": 1.69, "optB88-vdW": 1.6, "RPBE": 1.61, "range": "0.13 eV, 8% of their mean size (0.13 eV without RPBE)"}, "clean": {"rev-vdW-DF2": 1.51, "r²SCAN+rVV10": 1.56, "optB88-vdW": 1.5, "RPBE": 1.41}}, "reaction_energy_eV": {"covered": {"rev-vdW-DF2": -0.12, "r²SCAN+rVV10": -0.17, "optB88-vdW": -0.14, "RPBE": -0.01, "range": "0.16 eV, 145% of their mean size (0.05 eV without RPBE)", "signs": "too near zero to tell"}, "clean": {"rev-vdW-DF2": -0.41, "r²SCAN+rVV10": -0.58, "optB88-vdW": -0.32, "RPBE": -0.03}}, "rise_of_the_top_from_the_clean_face_eV": {"rev-vdW-DF2": 0.31, "r²SCAN+rVV10": 0.5, "optB88-vdW": 0.25, "RPBE": 0.24, "range": "0.26 eV, 80% of their mean size (0.25 eV without RPBE)", "signs": "agree"}, "rates": {"about": "By transition-state theory, at kT/h over the highest in free energy of the top and the two sides, with no tunnelling, diffusion or count of equivalent paths. Where two fragments meet, a constant is per site, and is to be multiplied by both coverages. The adsorbate's atoms vibrate harmonically on a rigid slab, with imaginary modes and those under 50 cm⁻¹ raised to that, which understates the entropy of what is loosely bound. They leave out the layer's own vibrations and the entropy of its arrangements.", "°C": [200, 300, 400], "forward": {"rev-vdW-DF2_zero_point_change_to_the_top_eV": -0.11, "rev-vdW-DF2_prefactor_over_the_top_at_300_°C_per_s": "8.8e+09", "log10_rate_constant_per_s": {"rev-vdW-DF2": [-4.1, -1.7, 0.0], "r²SCAN+rVV10": [-4.9, -2.4, -0.6], "optB88-vdW": [-4.3, -1.9, -0.1], "RPBE": [-5.9, -3.2, -1.2], "range": [1.8, 1.5, 1.2], "range_without_RPBE": [0.8, 0.7, 0.6]}}, "backward": {"rev-vdW-DF2_zero_point_change_to_the_top_eV": -0.04, "rev-vdW-DF2_prefactor_over_the_top_at_300_°C_per_s": "2.6e+12", "log10_rate_constant_per_s": {"rev-vdW-DF2": [-3.7, -0.9, 1.1], "r²SCAN+rVV10": [-5.1, -2.0, 0.1], "optB88-vdW": [-4.2, -1.3, 0.8], "RPBE": [-4.3, -1.4, 0.7], "range": [1.4, 1.1, 1.0], "range_without_RPBE": [1.4, 1.1, 1.0]}}, "from_the_gas": {"about": "Of an ideal gas that is trapped at every collision, and then either leaves or takes this step, on 15 sites a nm². It assumes a free way to where the path begins, which may be a ready hole in the layer, so the real chance may be orders of magnitude lower.", "collisions_per_site_and_s_at_10_Pa": [20000.0, 18000.0, 17000.0], "log10_chance_per_collision_if_the_way_in_is_free": {"rev-vdW-DF2": [-15.3, -13.0, -11.4], "r²SCAN+rVV10": [-16.1, -13.7, -11.9], "optB88-vdW": [-15.0, -12.8, -11.2], "RPBE": [-19.6, -16.5, -14.4], "range": [4.6, 3.7, 3.2], "range_without_RPBE": [1.1, 0.9, 0.7]}}}, "in_rev-vdW-DF2": {"apart": {"CH4*": "it lies clear of the slab", "CH3*": "C to 1 Si", "H*": "H to 1 Si"}, "along_the_path": {"before": {"eV_against_the_top_on_the_structures_mesh": -1.25, "parting_C1–H3_Å": 1.1, "bonded": "it lies clear of the slab"}, "top": {"eV_against_the_top_on_the_structures_mesh": 0.0, "parting_C1–H3_Å": 1.65, "bonded": "C to 1 Nb; H to 1 Nb and 1 Si"}, "after": {"eV_against_the_top_on_the_structures_mesh": -1.02, "parting_C1–H3_Å": 3.72, "bonded": "C to 1 Si; H to 1 Nb and 1 Si"}}, "at_the_top": {"bonds_to_the_slab_Å": {"C1–Nb(s)": [2.55], "H3–Si(s)": [1.74], "H3–Nb(s)": [1.93]}, "own_bonds_Å": {"C1–H2": 1.09, "C1–H4": 1.1, "C1–H5": 1.1}, "bader_charge_e": -0.57, "bader_charges_e": {"C1": -0.31, "H2": 0.03, "H3": -0.31, "H4": 0.01, "H5": 0.01}, "work_function_eV": {"the_layer_alone": 4.69, "with_it": 4.89}, "wavenumbers_cm-1": "749i 157 244 260 310 521 815 824 1128 1391 1408 1441 2945 3029 3063", "to_the_nearest_spectators_Å": ["H2–Cl(l) 2.51", "H2–Cl(l) 2.89", "H4–Cl(l) 2.99"], "structure_Å": "C1 0.00 0.00 1.55; H2 -0.19 -1.06 1.74; H3 0.54 1.18 0.53; H4 0.86 0.30 2.16; H5 -0.88 0.60 1.83; Nb(s) 0.38 -0.02 -0.97; Si(s) 1.23 2.49 -0.39; Cl(l) 0.56 -3.46 1.63; Cl(l) -2.78 -2.23 1.21; Cl(l) 3.80 0.23 1.61"}}, "notes_on_the_results": {"doubts": ["The clean face's top moves an atom of the slab by 0.8 Å, so it doesn't simply lie on the face as that was cut."]}, "run_times": ["a search for a fragment's layers with the learned potential PET-MAD (107 atoms): 3,596 s on 16 vCPUs (AMD EPYC).", "anneals by molecular dynamics, and relaxations with a learned potential, and not DFT (93 atoms): 113 s on one shared H100.", "relaxations with a learned potential, and not DFT (93 atoms): 2 s on one shared H100.", "rev-vdW-DF2 relaxation of a slab in our DFT code, 5 runs (93 atoms): 58 to 112 s each on 16 vCPUs (AMD EPYC).", "rev-vdW-DF2 single point on a slab in our DFT code, with a search for lower electronic states, 4 runs (93 to 98 atoms): 22 to 376 s each on 16 vCPUs (AMD EPYC, Intel Xeon).", "a search for a fragment's poses with the learned potential PET-MAD (92 atoms): 174 s on 16 vCPUs (Intel Xeon).", "a search for a step's saddles with the learned potential PET-MAD, 2 runs (92 to 98 atoms): 939 to 1,522 s each on 16 vCPUs (AMD EPYC).", "a search for a fragment's poses among spectators with the learned potential PET-MAD (98 atoms): 349 s on 16 vCPUs (AMD EPYC).", "rev-vdW-DF2 search for a saddle and its ends in our DFT code, with the learned potential PET-MAD choosing the steps (98 atoms): 1,352 s on 16 vCPUs (Intel Xeon).", "r²SCAN+rVV10 single point on a slab in our DFT code, with a search for lower electronic states, 2 runs (93 to 98 atoms): 115 to 359 s each on 16 vCPUs (AMD EPYC, Intel Xeon).", "optB88-vdW single point on a slab in our DFT code, with a search for lower electronic states, 2 runs (93 to 98 atoms): 72 to 106 s each on 16 vCPUs (AMD EPYC, Intel Xeon).", "RPBE single point on a slab in our DFT code, with a search for lower electronic states, 2 runs (93 to 98 atoms): 41 to 68 s each on 16 vCPUs (AMD EPYC, Intel Xeon).", "rev-vdW-DF2 force constants of an adsorbate by finite differences in our DFT code (98 atoms): 555 s on 16 vCPUs (AMD EPYC)."]}